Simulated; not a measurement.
{"formula": "FrICl6", "space_group": "R-3m", "property": "relaxed structure and formation energy", "method": {"name": "r²SCAN+rVV10", "program": "dft", "known_error": "On compounds with a large volume per atom in our tests, it missed measured formation enthalpies by 0.06 eV per atom and volumes by 1.7% on average."}, "notes": ["A learned potential took the relaxation's first steps, and DFT finished it. No distortion of lower symmetry was looked for, except any that an order of spins or orbitals brings, so the crystal may be unstable against one.", "The values with spin–orbit coupling rest on a further run, with no atom moved. All the others leave it out.", "The hull is built from a list of measured and predicted phases of these elements, in the same method. Most of those were relaxed by a learned potential and then loosely by DFT, which in a few left the potential's cell as it was.", "The formation energy is relative to bcc Fr (a calculated form, as the solid has never been made), solid I₂ and Cl₂ molecules.", "Our list of phases has no other structure of this formula, so none was compared.", "Nearly all the compounds of Fr from which the hull is built are copies of like elements' compounds, so a missing competing phase is likelier than usual.", "Francium has no stable isotope, so this crystal is radioactive.", "The gap of a halide in r²SCAN+rVV10 is typically 25 to 35% too narrow, by our tests.", "With spin–orbit coupling a gap in r²SCAN+rVV10 is usually too narrow, so it needn't be nearer the real one than the gap without."], "values": {"formation_energy_eV_per_atom": -0.848, "energy_above_hull_meV_per_atom": 13, "band_gap_eV": 2.4, "gap_is_direct": false, "least_direct_gap_eV": 2.45, "density_g_per_cm3": 3.67, "volume_Å3_per_atom": 31.78, "magnetic_order": "none", "formation_energy_with_spin_orbit_eV_per_atom": -0.841, "band_gap_with_spin_orbit_eV": 2.01, "least_direct_gap_with_spin_orbit_eV": 2.01, "dimensions_of_bonding": 3, "is_polar": false, "nearest_neighbours_Å": {"I–Cl": 2.49, "Fr–Cl": 3.64}, "neighbours": {"Fr": "12 Cl (6 at 3.64 and 6 at 3.70 Å)", "I": "6 Cl at 2.49 Å [ICl₆ octahedron]", "Cl": "1 I at 2.49 Å and 2 Fr at 3.64 and 3.70 Å"}, "lowest_mixture_of_other_formulas": [{"formula": "FrICl4", "space_group": "C2/c", "share_of_atoms": 0.75, "formation_energy_eV_per_atom": -1.078, "structure_is_by_analogy": true}, {"formula": "Cl2", "space_group": "Cmce", "share_of_atoms": 0.25, "formation_energy_eV_per_atom": -0.207, "structure_is_from": "the Materials Project"}], "energy_above_that_mixture_meV_per_atom": 13}, "structure": {"cell": {"a": 9.896, "c": 8.994}, "sites": [["Fr", "3a", 0, 0, 0], ["I", "3b", 0, 0, 0.5], ["Cl", "18h", 0.1177, 0.8823, 0.663]], "relaxed_in": "r²SCAN+rVV10", "before_relaxation": {"source": "a guess, made by putting other elements into another crystal's structure, with its cell estimated from like compounds, by learned potentials and a fit to DFT's volumes", "space_group": "R-3m", "cell": {"a": 10.157, "c": 8.98}, "sites": [["Fr", "3a", 0, 0, 0], ["I", "3b", 0, 0, 0.5], ["Cl", "18h", 0.1157, 0.8843, 0.6637]]}}, "notes_on_the_results": {"notes": ["The relaxed crystal is itself among the listed phases, one built by analogy with a form of CsICl₆.", "No moments survive from a start with parallel spins.", "The band gap is indirect, from a point near k = (0, 0, 0.81) to the zone-boundary point k = (0.5, 0, 0.5). The least direct gap lies at a point near k = (0.01, 0.01, 0.76). Here k is in the reciprocal axes of the conventional cell."]}, "run_times": {"relaxation_and_ground_state": ["The learned potential PET-MAD, first guess at the structure, which DFT may not use (8 atoms): 12 s on 4 vCPUs (AMD EPYC).", "r²SCAN+rVV10 single point, 3 runs (8 atoms): from 7 s (3×3×3 k-mesh) to 15 s (160 k-points) on 4 vCPUs (AMD EPYC), summing to 37 s.", "r²SCAN+rVV10 relaxation (8 atoms, 54 k-points, 5 steps): 43 s on 4 vCPUs (AMD EPYC).", "r²SCAN+rVV10 single point with band energies, 4 runs (8 atoms, 54 k-points): from 8 s (bands at 24 k-points) to 14 s (bands at 50 k-points) on 4 vCPUs (AMD EPYC), summing to 39 s.", "r²SCAN+rVV10+SOC single point with band energies, 2 runs (8 atoms, 3×3×3 k-mesh): 18 s (bands at 11 k-points) and 45 s (with a search for the band edges over many further k-points) on 16 vCPUs (AMD EPYC).", "Together these used 26 vCPU-minutes."]}}